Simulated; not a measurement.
{"fragment": "IrH(CO)3", "formula": "IrC3HO3", "face": "IrAl(110)", "about": "Part of a network of reactions for the thermal atomic layer deposition of IrAl on itself. The slab was cut from the crystal at rev-vdW-DF2's lattice (a = 3.006 Å), and is 6.5 Å thick, with its lowest 50% of atoms held and Al and Ir outermost. In rev-vdW-DF2 it had the lowest surface energy, by only 1 to 3%, of 8 endings of 5 low-index faces that aren't polar, each in its smallest cell, at chemical potentials midway between those of the film's equilibria with its two neighbouring solids. In rev-vdW-DF2's tests of this slab with Cl, CO and an adatom, a finer k-mesh than the energies' moved an energy of adsorption by up to 0.04 eV (2.2%), a wider cell (where the site was the same) by 0.02 eV (1.0%), and more held layers by 0.08 eV (4.1%), where the percentages are of those energies' mean size.", "method": "Plane-wave PAW DFT. rev-vdW-DF2 made the structures and vibrations, from starts that learned potentials proposed, and r²SCAN+rVV10, optB88-vdW and RPBE are single points on those structures. optB88-vdW is close kin to rev-vdW-DF2, so their agreement shows little, and RPBE has no dispersion, so it binds large fragments too weakly. A star marks what is adsorbed. Each fragment is alone in its cell on a clean face, where a film that grows is crowded and rough. Energies are electronic, with no zero-point energy unless they say so. The slab is Al32Ir32, with its lowest 32 atoms held, in a cell of 1.02 nm² by 25 Å, with a dipole correction. Its k-mesh is 2×2 shifted for structures and 3×3 for energies, which are extrapolated from a Gaussian smearing of 0.2 eV. Each energy had a search for lower electronic states. rev-vdW-DF2's also tested for a magnet, and the other methods have spin only where it found one. Free molecules and solids were relaxed in rev-vdW-DF2 too, in cells and meshes of their own, and each method has one cutoff for them and the slab. Atoms count as bonded within 1.22 times the sum of their covalent radii plus 0.1 Å, and hollows of different stacking aren't told apart. Wavenumbers are with the slab held still, so by the reduced mass the stretch of a bond to one of its atoms is too low, by up to about half where that atom is much the lighter.", "search": "The learned potential PET-MAD relaxed 112 starts, which were made by docking it at random sites. It then tried 96 changes to the lowest. Another learned potential relaxed 144 more starts. DFT relaxed 5 of the proposed structures.", "known_errors": ["Against 9 binding energies of H, O and small molecules on Ru, Rh and Ir, derived from measurements, the mean absolute error was 0.33 eV (29% of the mean size) in rev-vdW-DF2, 0.49 (43%) in r²SCAN+rVV10, 0.33 (29%) in optB88-vdW and 0.29 (25%) in RPBE. In rev-vdW-DF2, all of them were too strong. RPBE's error is mostly that of NH₃ and two alkanes, which it binds too weakly or not at all. In rev-vdW-DF2, 7 differences between them of over 0.2 eV (0.61 on average) were 25% off, and 100% had the right sign. So rev-vdW-DF2 missed our pass mark (0.2 eV and 25%, with differences under 50% off and 85% right in sign). Trends between faces are barely tested. No measured case had a halogen, a precursor or a large ligand, or was on Mo or a compound.", "In all 26 whole reactions that were checked against tabulated enthalpies (of metal halides, carbonyls and RuO₄), all four methods put the way from the gaseous precursor to the film too far uphill, by a mean 1.6 to 1.9 eV a molecule (47% to 57% of the mean size). Their spread doesn't show this error, and how it's shared among the steps is unknown.", "A random 75 early fragments were searched again, about three times as hard and from another seed. In rev-vdW-DF2 that found a state over 0.1 eV lower (3% of a mean formation energy) in 6 of them, by at most 0.8 eV. The larger ones among them had had about 50 to 65 starts on PET-MAD, where later ones have 112."], "first_starts_that_became_something_else_on_PET-MAD": {"Ir(CO)3* + H*": 24, "IrH(CO)2* + CO*": 22, "Ir(CO)2* + CO* + H*": 8, "IrH(CO)* + 2 CO*": 1}, "formation_energy_eV": {"reaction": "Ir(solid) + 3 CH4(g) + 3 H2O(g) → IrH(CO)3* + 8.5 H2(g)", "rev-vdW-DF2": 3.69, "r²SCAN+rVV10": 4.17, "optB88-vdW": 3.45, "RPBE": 4.58, "range": "1.13 eV, 28% of their mean size (0.72 eV without RPBE)", "signs": "agree"}, "in_rev-vdW-DF2": {"bonded": "Ir to 2 Al and 2 Ir; C to 1 Ir; H to 1 Ir", "bonds_to_the_slab_Å": {"Ir1–Al(s)": [2.56, 2.56], "Ir1–Ir(s)": [2.85, 3.03], "C4–Ir(s)": [2.06], "H8–Ir(s)": [1.73]}, "own_bonds_Å": {"Ir1–C2": 1.92, "C2–O3": 1.15, "Ir1–C4": 2.06, "C4–O5": 1.18, "Ir1–C6": 1.92, "C6–O7": 1.15, "Ir1–H8": 1.94}, "bader_charge_e": -0.98, "bader_charges_e": {"Ir1": -0.29, "C2": 0.95, "O3": -1.1, "C4": 0.82, "O5": -1.1, "C6": 0.95, "O7": -1.1, "H8": -0.11}, "work_function_eV": {"clean": 5.22, "with_it": 5.61}, "d_band_centre_of_the_bonded_atoms_when_clean_eV": -1.69, "largest_move_of_a_slab_atom_Å": 0.17, "wavenumbers_cm-1": "37 51 53 67 69 78 88 127 221 357 377 382 386 434 443 466 483 532 559 766 1467 1803 1992 2026", "poses_and_their_eV_above_it_on_the_structures_mesh": [["Ir to 2 Al and 2 Ir; C to 1 Ir; H to 1 Ir", 0.0], ["Ir to 1 Al and 2 Ir; C to 1 Ir (×2)", 0.12], ["Ir to 1 Al and 2 Ir; C to 1 Ir; C to 1 Al and 1 Ir; O to 1 Al; H to 1 Al", 0.47]], "structure_Å": "Ir1 0.00 0.00 1.88; C2 0.63 1.42 3.01; O3 0.96 2.26 3.72; C4 1.70 -1.17 1.97; O5 2.37 -1.60 2.83; C6 -1.09 -1.12 3.00; O7 -1.73 -1.75 3.71; H8 -1.56 1.09 1.52; Al(s) 0.87 1.40 -0.08; Al(s) -1.03 -1.28 -0.09; Ir(s) 1.68 -1.18 -0.10; Ir(s) -1.82 1.28 -0.18"}, "doubts": ["Some of these results are doubtful; see the notes after them."], "notes_on_the_results": {"doubts": ["In DFT 1 of its 5 starts didn't stay whole, and the lowest of those became IrH(CO)2* + CO*, so this minimum may be a high and short-lived one, whose energy is no guide to how strongly the face binds it."]}, "run_times": ["a search for a fragment's poses with the learned potential PET-MAD (72 atoms): 539 s on 16 vCPUs (AMD EPYC).", "relaxations with a learned potential, and not DFT (72 atoms): 29 s on one shared H100.", "rev-vdW-DF2 relaxation of a slab, 6 runs (64 to 72 atoms): 18 to 886 s each on 16 vCPUs (AMD EPYC, Intel Xeon).", "rev-vdW-DF2 single point on a slab, with a search for lower electronic states, 3 runs (64 to 72 atoms): 13 to 162 s each on 16 vCPUs (AMD EPYC).", "r²SCAN+rVV10 single point on a slab, with a search for lower electronic states, 2 runs (64 to 72 atoms): 79 to 365 s each on 16 vCPUs (AMD EPYC, Intel Xeon).", "optB88-vdW single point on a slab, with a search for lower electronic states, 2 runs (64 to 72 atoms): 30 to 33 s each on 16 vCPUs (AMD EPYC).", "RPBE single point on a slab, with a search for lower electronic states, 2 runs (64 to 72 atoms): 19 to 113 s each on 16 vCPUs (AMD EPYC, Intel Xeon).", "rev-vdW-DF2 force constants of an adsorbate by finite differences in the DFT code, 2 runs (72 atoms): 256 to 848 s each on 16 vCPUs (AMD EPYC, Intel Xeon)."]}